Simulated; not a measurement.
{"formula": "TiIrAs", "space_group": "F-43m", "property": "second-order optical susceptibility", "method": {"name": "r²SCAN perturbation theory to third order, for the electrons at low frequency with the ions held", "program": "The DFT code, with our own scripts for the figures over directions", "known_error": "In our tests on CdTe, ZnGeP₂, GaAs and ZnO, whose gaps in r²SCAN are under 1.5 eV, the largest entries were 1.2, 1.2, 1.35 and 3.2 times those measured with infrared light (ZnO's by Zu et al., arXiv:2304.14532), and a smaller entry was far rougher."}, "notes": ["The response has local fields but no excitons, and keeps r²SCAN's own gap, which is about 1.1 eV on its k-mesh, though a mesh can miss the band edges.", "d is half of χ⁽²⁾, in Voigt's notation with x, y and z along a, b and c. Symmetry, and Kleinman's at low frequency, gives the entries that aren't listed, and all change sign in the inverted crystal.", "A powder's d is Kurtz and Perry's root mean square over orientations, which ignores phase matching. The largest d is a size, without its sign.", "A direction in square brackets is a lattice vector's.", "The values leave out spin–orbit coupling.", "The remaining notes are on the crystal's structure and ground state.", "The gap in r²SCAN is typically 20 to 30% too narrow, by our tests.", "With spin–orbit coupling a gap in r²SCAN is usually too narrow, so it needn't be nearer the real one than the gap without."], "values": {"powder_d_pm_per_V": 153, "largest_d_with_pump_and_harmonic_polarised_alike_pm_per_V": 210, "light_polarised_for_that_d": "along [111]", "d_pm_per_V": {"d14": -182}, "refractive_index": 4.114, "miller_ratio_pm_per_V": 0.038}, "structure": {"cell": {"a": 5.901}, "sites": [["Ti", "4a", 0, 0, 0], ["Ir", "4c", 0.25, 0.25, 0.25], ["As", "4b", 0.5, 0.5, 0.5]], "relaxed_in": "r²SCAN", "starting_structure": "a calculated one from the Open Quantum Materials Database"}, "ground_state": {"method": "r²SCAN", "program": "dft", "energy_above_hull_meV_per_atom": 0, "magnetic_order": "none"}, "notes_on_the_results": {"notes": ["Miller's ratio is the powder's d over the cube of the mean linear susceptibility. The run bounds its own numerical error at 0.71 pm/V in an entry of d."]}, "run_times": {"this_property": ["r²SCAN DFPT Raman tensors and χ⁽²⁾ with their ground state (3 atoms, 6×6×6 k-mesh, 9×9×9 k-mesh for the density and further k-points of its own for the field's response): 21 s on 16 vCPUs (Intel Xeon)."]}}